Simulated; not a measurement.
{"material": "amorphous Zn₀.₉Zr₀.₁O₁.₁ on GaN", "family": "amorphous insulators on GaN and silicon carbide", "design": {"channel": "GaN", "host": "Zn", "guest": "Zr", "share": 0.1, "nitrogen": 0}, "what": "one cell of amorphous Zn₀.₉Zr₀.₁O₁.₁", "formula": "Zn58Zr6O70", "method": "Quenched from the melt with the learned potential PET-MAD, which also gave the vibrations, and relaxed with its cell in r²SCAN (our DFT code). The gap with vibrations is from one snapshot, so its difference from the gap at rest is noisy. A gap is at Γ. It passes over one filled level for every 20 anions, and up to as many empty ones that are spread over fewer than ten atoms. The optical permittivity is from r²SCAN in VASP.", "check_against_measurements": {"summary": "Barriers for holes were compared with 18 photoemission values from three groups, mostly of simple oxides on GaN. A change of insulator within one group's values was 0.63 eV off, against 1.03 eV for predicting no change, but among the metal oxides alone it was hardly better than predicting no change. Barriers for electrons failed the same check (1.6 eV off, no better than no change), and oxynitrides, the interface's own dipole and the other properties are unchecked.", "properties": {"barrier for holes": {"bar": "missed, with an error in a change of 0.63 eV, where 0.5 was allowed and predicting no change gives 1.03", "least_change_taken_as_resolved": "0.65 eV"}}, "failed": {"barrier for electrons": "an error in a change of 1.63 eV, against a bar of 0.50 and 1.60 for predicting no change"}}, "known_limit": "Against 12 measured cases on GaN and SiC, ten of this method's conduction edges were within about 0.8 eV, as often high as low. MgO's was about 3 eV too low, and that of an oxide of Al and Ti 1.5 eV too high. So a change in the barrier for electrons between insulators was no better than predicting none.", "caveats": ["By our own rule, a cell is partly crystallised if its cations' strongest Bragg peak is over half a perfect crystal's. Glassy ones have 0.15 to 0.4 of it, and some lie between.", "The hybrid's gaps of these glasses can miss those of real films by about 2 eV either way. Silica's is 9.9 eV against a measured 8.9 (Afanas'ev and Stesmans, 2000), and MgO's barriers on GaN are 2.3 eV for holes and 0.1 for electrons, against a measured 1.2 and 2.8 (Supardan and colleagues, 2019)."], "quench_ps": 14.7, "partly_crystallised": false, "density_g_cm3": 5.452, "optical_permittivity_zz": 4.188, "gap_ev": {"r2scan": 1.782, "hse06": 2.972, "dielectric_dependent_pbe0": 3.589, "dielectric_dependent_pbe0_with_vibrations": 3.398}, "cations": {"Zn": {"anions_around": 4.0, "median_bond_angstrom": 1.985}, "Zr": {"anions_around": 6.167, "median_bond_angstrom": 2.116}}, "largest_force_left_ev_angstrom": 0.026, "structure_from_learned_potential": {"lattice_angstrom": [[11.895, 0.0, 0.0], [0.0, 11.895, 0.0], [0.0, 0.0, 11.895]], "sites_fractional": [["O", 0.2388, 0.363, 0.6923], ["Zn", 0.3048, 0.6674, 0.9707], ["O", 0.5989, 0.6259, 0.2348], ["O", 0.2192, 0.6706, 0.4437], ["Zn", 0.7304, 0.1084, 0.3185], ["O", 0.463, 0.9778, 0.8495], ["Zn", 0.5352, 0.8553, 0.7548], ["Zn", 0.5047, 0.2234, 0.9128], ["Zn", 0.7773, 0.6439, 0.1282], ["O", 0.2564, 0.1133, 0.7013], ["Zn", 0.287, 0.8352, 0.212], ["O", 0.208, 0.2711, 0.9347], ["O", 0.025, 0.3425, 0.1008], ["O", 0.6563, 0.1282, 0.4649], ["Zn", 0.1835, 0.0113, 0.596], ["O", 0.3922, 0.1826, 0.3182], ["Zn", 0.7374, 0.3735, 0.1141], ["Zn", 0.0775, 0.3793, 0.7036], ["Zn", 0.118, 0.7791, 0.3625], ["O", 0.8876, 0.2012, 0.8618], ["Zn", 0.0218, 0.8503, 0.6046], ["O", 0.2355, 0.3339, 0.4429], ["Zn", 0.7531, 0.084, 0.8734], ["O", 0.3561, 0.8033, 0.0316], ["Zn", 0.9688, 0.9863, 0.3855], ["O", 0.2384, 0.903, 0.3702], ["Zr", 0.2517, 0.0739, 0.3198], ["O", 0.6675, 0.7045, 0.0255], ["Zn", 0.7595, 0.8429, 0.3115], ["O", 0.4548, 0.2833, 0.5399], ["O", 0.6088, 0.8943, 0.3628], ["O", 0.8387, 0.9921, 0.282], ["Zn", 0.5984, 0.7628, 0.4723], ["Zr", 0.9563, 0.0873, 0.7318], ["O", 0.0222, 0.4933, 0.8123], ["Zn", 0.1248, 0.9179, 0.9453], ["Zr", 0.5089, 0.7096, 0.1183], ["Zn", 0.3047, 0.3616, 0.2975], ["Zn", 0.1791, 0.3934, 0.0595], ["O", 0.4373, 0.2183, 0.7648], ["Zn", 0.5218, 0.9643, 0.2458], ["Zn", 0.7294, 0.1975, 0.5985], ["O", 0.512, 0.4898, 0.6171], ["Zn", 0.2542, 0.7705, 0.7527], ["Zn", 0.6787, 0.8749, 0.0006], ["Zn", 0.0959, 0.3968, 0.4125], ["O", 0.3028, 0.6072, 0.8145], ["O", 0.0653, 0.0363, 0.8409], ["O", 0.0395, 0.4523, 0.556], ["O", 0.4548, 0.3929, 0.8934], ["O", 0.4217, 0.4698, 0.348], ["Zn", 0.4407, 0.4255, 0.0535], ["O", 0.8407, 0.7851, 0.1829], ["O", 0.9948, 0.6873, 0.6033], ["O", 0.5462, 0.8838, 0.0976], ["Zn", 0.4848, 0.2163, 0.1838], ["O", 0.1968, 0.5536, 0.0253], ["Zn", 0.7502, 0.3123, 0.8483], ["Zn", 0.6678, 0.5069, 0.6754], ["Zn", 0.2188, 0.6072, 0.1835], ["Zn", 0.4887, 0.1515, 0.4473], ["Zn", 0.7004, 0.1445, 0.094], ["O", 0.9835, 0.8363, 0.4317], ["Zn", 0.9117, 0.5306, 0.9401], ["O", 0.9546, 0.5967, 0.0827], ["O", 0.01, 0.026, 0.574], ["O", 0.3651, 0.6862, 0.2254], ["O", 0.7914, 0.2381, 0.2036], ["Zr", 0.9819, 0.4994, 0.2266], ["O", 0.6855, 0.3271, 0.7011], ["O", 0.2367, 0.1148, 0.4834], ["O", 0.4541, 0.5874, 0.0175], ["Zn", 0.7031, 0.6891, 0.8642], ["Zn", 0.1006, 0.5971, 0.5166], ["O", 0.7679, 0.0106, 0.02], ["O", 0.5706, 0.358, 0.1372], ["Zn", 0.3097, 0.8111, 0.5095], ["O", 0.4329, 0.1456, 0.0387], ["Zn", 0.9232, 0.5962, 0.7136], ["O", 0.6613, 0.2044, 0.9429], ["Zr", 0.2919, 0.2486, 0.58], ["O", 0.2469, 0.0186, 0.9742], ["O", 0.5944, 0.61, 0.7798], ["O", 0.447, 0.7122, 0.484], ["O", 0.9758, 0.598, 0.359], ["O", 0.7446, 0.7095, 0.419], ["O", 0.1397, 0.7534, 0.2005], ["O", 0.6011, 0.1032, 0.2165], ["Zn", 0.9482, 0.2851, 0.9782], ["O", 0.6631, 0.4213, 0.3871], ["Zn", 0.88, 0.4075, 0.5546], ["O", 0.7989, 0.4987, 0.2112], ["Zn", 0.1964, 0.1301, 0.85], ["Zn", 0.8967, 0.6944, 0.4687], ["Zn", 0.599, 0.9782, 0.5139], ["O", 0.8471, 0.2627, 0.4991], ["O", 0.8643, 0.6648, 0.8528], ["O", 0.4529, 0.0315, 0.5586], ["Zn", 0.2724, 0.1866, 0.0663], ["O", 0.9643, 0.3541, 0.3239], ["O", 0.1301, 0.763, 0.8628], ["O", 0.9838, 0.8736, 0.0159], ["O", 0.0236, 0.2313, 0.6599], ["O", 0.6773, 0.8546, 0.8381], ["Zn", 0.8741, 0.9411, 0.1229], ["Zn", 0.5544, 0.4677, 0.2533], ["Zn", 0.4601, 0.5519, 0.8485], ["O", 0.8138, 0.4025, 0.9689], ["Zn", 0.4184, 0.0608, 0.7138], ["O", 0.4062, 0.7812, 0.6989], ["Zn", 0.7649, 0.8973, 0.7005], ["Zn", 0.5208, 0.3327, 0.6911], ["Zn", 0.7955, 0.3234, 0.348], ["O", 0.1549, 0.4754, 0.257], ["O", 0.64, 0.8552, 0.6101], ["O", 0.1921, 0.8526, 0.6196], ["Zn", 0.9598, 0.7997, 0.8628], ["Zn", 0.1435, 0.5859, 0.8646], ["Zr", 0.4046, 0.9691, 0.0075], ["O", 0.1778, 0.1555, 0.1912], ["Zn", 0.0008, 0.1849, 0.5016], ["O", 0.0459, 0.123, 0.3574], ["Zn", 0.0308, 0.2276, 0.2288], ["Zn", 0.7222, 0.5693, 0.3465], ["Zn", 0.3151, 0.3387, 0.8304], ["O", 0.3239, 0.3472, 0.1353], ["Zn", 0.9998, 0.7496, 0.1211], ["Zn", 0.3641, 0.6186, 0.3773], ["O", 0.3623, 0.9808, 0.1993], ["Zn", 0.5178, 0.4194, 0.4708], ["Zn", 0.461, 0.643, 0.6401], ["O", 0.7746, 0.0755, 0.7098], ["O", 0.8098, 0.5329, 0.6154], ["O", 0.9206, 0.895, 0.7355]]}, "structure_after_r2scan": {"lattice_angstrom": [[11.686, 0.312, 0.051], [0.312, 12.004, 0.061], [0.051, 0.061, 11.863]], "sites_fractional": [["O", 0.2466, 0.3494, 0.6879], ["Zn", 0.2753, 0.689, 0.9518], ["O", 0.5949, 0.6267, 0.2341], ["O", 0.2105, 0.6654, 0.4371], ["Zn", 0.7361, 0.1038, 0.3226], ["O", 0.4676, 0.9786, 0.8537], ["Zn", 0.5391, 0.8494, 0.7641], ["Zn", 0.5078, 0.2184, 0.9128], ["Zn", 0.7747, 0.6451, 0.1342], ["O", 0.2601, 0.1093, 0.7038], ["Zn", 0.2719, 0.8415, 0.2272], ["O", 0.2037, 0.271, 0.9323], ["O", 0.0228, 0.3483, 0.0986], ["O", 0.6628, 0.1291, 0.4685], ["Zn", 0.1817, 0.0148, 0.5995], ["O", 0.3847, 0.1815, 0.3198], ["Zn", 0.7464, 0.3765, 0.1112], ["Zn", 0.082, 0.3586, 0.7018], ["Zn", 0.0771, 0.7392, 0.3517], ["O", 0.8925, 0.1991, 0.8646], ["Zn", 0.0159, 0.8441, 0.5986], ["O", 0.248, 0.3406, 0.4471], ["Zn", 0.7553, 0.0894, 0.8816], ["O", 0.3648, 0.8003, 0.0132], ["Zn", 0.9792, 0.9772, 0.3884], ["O", 0.2188, 0.9142, 0.3704], ["Zr", 0.2409, 0.0808, 0.3205], ["O", 0.6691, 0.7043, 0.0241], ["Zn", 0.7744, 0.8402, 0.3296], ["O", 0.4696, 0.2931, 0.5374], ["O", 0.6093, 0.9034, 0.3703], ["O", 0.844, 0.9865, 0.2841], ["Zn", 0.5871, 0.7742, 0.4759], ["Zr", 0.9517, 0.0831, 0.7297], ["O", 0.0338, 0.4746, 0.8156], ["Zn", 0.1212, 0.9264, 0.9532], ["Zr", 0.5045, 0.709, 0.1095], ["Zn", 0.3036, 0.3713, 0.2966], ["Zn", 0.1814, 0.3954, 0.0706], ["O", 0.4484, 0.2165, 0.7609], ["Zn", 0.5228, 0.9692, 0.2461], ["Zn", 0.7267, 0.2026, 0.6001], ["O", 0.5106, 0.5, 0.6179], ["Zn", 0.2513, 0.7826, 0.7485], ["Zn", 0.6805, 0.8735, 0.0029], ["Zn", 0.0949, 0.3674, 0.4255], ["O", 0.3075, 0.6061, 0.7993], ["O", 0.0696, 0.0316, 0.8328], ["O", 0.0399, 0.444, 0.5605], ["O", 0.455, 0.3921, 0.886], ["O", 0.421, 0.4748, 0.3412], ["Zn", 0.4454, 0.4249, 0.0482], ["O", 0.8357, 0.7833, 0.1853], ["O", 0.0044, 0.6793, 0.6087], ["O", 0.5445, 0.8841, 0.1017], ["Zn", 0.4738, 0.221, 0.1795], ["O", 0.2088, 0.5488, 0.0117], ["Zn", 0.7535, 0.3172, 0.8489], ["Zn", 0.67, 0.5138, 0.6713], ["Zn", 0.2263, 0.6115, 0.1672], ["Zn", 0.5043, 0.1722, 0.4294], ["Zn", 0.6994, 0.1524, 0.1009], ["O", 0.9606, 0.8275, 0.4341], ["Zn", 0.9245, 0.5273, 0.9462], ["O", 0.9604, 0.5949, 0.0867], ["O", 0.0044, 0.0225, 0.5697], ["O", 0.3597, 0.6948, 0.2211], ["O", 0.8096, 0.2351, 0.2049], ["Zr", 0.9865, 0.4979, 0.2299], ["O", 0.6912, 0.3369, 0.7004], ["O", 0.2152, 0.1272, 0.4854], ["O", 0.4588, 0.5826, 0.0178], ["Zn", 0.7136, 0.6848, 0.865], ["Zn", 0.1085, 0.58, 0.5195], ["O", 0.7577, 0.0119, 0.0248], ["O", 0.5792, 0.3565, 0.1367], ["Zn", 0.283, 0.8087, 0.489], ["O", 0.4343, 0.1409, 0.0369], ["Zn", 0.9362, 0.5862, 0.7193], ["O", 0.666, 0.2154, 0.9487], ["Zr", 0.3109, 0.2338, 0.5763], ["O", 0.2409, 0.0246, 0.9826], ["O", 0.6025, 0.609, 0.7856], ["O", 0.4354, 0.7195, 0.4841], ["O", 0.9788, 0.5989, 0.3635], ["O", 0.7375, 0.7059, 0.4272], ["O", 0.1332, 0.7534, 0.1974], ["O", 0.6, 0.1117, 0.225], ["Zn", 0.9589, 0.2881, 0.9712], ["O", 0.6634, 0.427, 0.3877], ["Zn", 0.878, 0.401, 0.5618], ["O", 0.8017, 0.4976, 0.2123], ["Zn", 0.1925, 0.1297, 0.8501], ["Zn", 0.8834, 0.6712, 0.4943], ["Zn", 0.5869, 0.9897, 0.517], ["O", 0.845, 0.2639, 0.4985], ["O", 0.88, 0.6621, 0.8554], ["O", 0.4416, 0.0685, 0.5563], ["Zn", 0.2673, 0.1828, 0.0642], ["O", 0.9693, 0.3555, 0.3282], ["O", 0.1438, 0.7794, 0.8732], ["O", 0.9777, 0.8766, 0.0138], ["O", 0.0144, 0.2248, 0.657], ["O", 0.6851, 0.8496, 0.8411], ["Zn", 0.8683, 0.94, 0.1274], ["Zn", 0.5578, 0.4689, 0.2478], ["Zn", 0.4662, 0.5551, 0.8533], ["O", 0.8185, 0.4077, 0.9648], ["Zn", 0.4256, 0.0587, 0.7192], ["O", 0.4086, 0.7863, 0.7101], ["Zn", 0.7611, 0.9041, 0.7028], ["Zn", 0.5212, 0.3425, 0.6936], ["Zn", 0.7956, 0.3251, 0.3482], ["O", 0.1632, 0.4789, 0.2379], ["O", 0.6333, 0.866, 0.6128], ["O", 0.1859, 0.8558, 0.6151], ["Zn", 0.968, 0.7983, 0.8607], ["Zn", 0.1774, 0.5314, 0.8458], ["Zr", 0.4038, 0.9663, 0.011], ["O", 0.1694, 0.1638, 0.1897], ["Zn", 0.0007, 0.1764, 0.4982], ["O", 0.0392, 0.1168, 0.3501], ["Zn", 0.0058, 0.2235, 0.2217], ["Zn", 0.7162, 0.5737, 0.3464], ["Zn", 0.3198, 0.3255, 0.8296], ["O", 0.3351, 0.3406, 0.1345], ["Zn", 0.994, 0.7481, 0.1123], ["Zn", 0.3661, 0.6247, 0.372], ["O", 0.3557, 0.9789, 0.2014], ["Zn", 0.5136, 0.4317, 0.4711], ["Zn", 0.447, 0.6483, 0.6427], ["O", 0.7684, 0.0801, 0.7171], ["O", 0.8173, 0.5396, 0.613], ["O", 0.9211, 0.8942, 0.7339]]}, "run_times": ["r²SCAN and HSE06 on the channel's crystal in our DFT code (4 atoms): 11 s on 16 vCPUs (Intel Xeon).", "melt, quench and vibrations of the glass with PET-MAD, 6 runs (134 atoms): 2,871 to 3,085 s each on 4 vCPUs (AMD EPYC).", "r²SCAN relaxation of the glass in our DFT code, 6 runs (134 atoms): 192 to 820 s each on 16 vCPUs (AMD EPYC, Intel Xeon).", "levels of the glass in our DFT code, once with HSE06 and twice with dielectric-dependent PBE0, 6 runs (134 atoms): 472 to 1,155 s each on 16 vCPUs (AMD EPYC, Intel Xeon).", "melt and quench of the insulator on the channel with PET-MAD, 10 runs (318 atoms): 826 to 4,331 s each on 16 vCPUs (AMD EPYC, Intel Xeon).", "r²SCAN relaxation of the stack in our DFT code, 10 runs (408 atoms): 367 to 699 s each on 16 vCPUs (AMD EPYC, Intel Xeon)."]}